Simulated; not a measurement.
{"step": "AlBr2* → AlBr* + Br*", "face": "Al₃Ta(110)", "about": "Part of a network of reactions for the thermal atomic layer deposition of Al3Ta on itself. The slab was cut from the crystal at rev-vdW-DF2's lattice (a = 3.846, c = 8.550 Å), and is 8.1 Å thick, with its lowest 57% of atoms held and Al outermost. In rev-vdW-DF2 it had the lowest surface energy of 23 endings of 9 low-index faces that aren't polar, each in its smallest cell, at chemical potentials midway between those of the film's equilibria with its two neighbouring solids. In rev-vdW-DF2's tests of this slab with Cl, CO and an adatom, a finer k-mesh than the energies' moved an energy of adsorption by up to 0.01 eV (0.7%), a wider cell (where the site was the same) by 0.01 eV (0.6%), and more held layers by 0.04 eV (2.3%), where the percentages are of those energies' mean size.", "method": "Plane-wave PAW DFT in our DFT code. rev-vdW-DF2 made the structures and vibrations, from starts that learned potentials proposed, and r²SCAN+rVV10, optB88-vdW and RPBE are single points on those structures. optB88-vdW is close kin to rev-vdW-DF2, so their agreement shows little, and RPBE has no dispersion, so it binds large fragments too weakly. A star marks what is adsorbed. Each fragment is alone in its cell on a clean face, where a film that grows is crowded and rough. Energies are electronic, with no zero-point energy unless they say so. The slab is Al66Ta18, with its lowest 48 atoms held, in a cell of 1.40 nm² by 25 Å, with a dipole correction. Its k-mesh is 2×2 shifted for structures and 3×3 for energies, which are extrapolated from a Gaussian smearing of 0.2 eV. Each energy had a search for lower electronic states. rev-vdW-DF2's also tested for a magnet, and the other methods have spin only where it found one. Wavenumbers are with the slab held still, so by the reduced mass the stretch of a bond to one of its atoms is too low, by up to about half where that atom is much the lighter. Reactants and products are each at their lowest found, and apart, from runs that aren't among those timed here. Atoms count as bonded within 1.22 times the sum of their covalent radii plus 0.1 Å, and hollows of different stacking aren't told apart.", "search": "The learned potential PET-MAD began 18 scans and 40 guesses with the bonds half made, and refined the lowest, which it also tried at 24 other places. Another learned potential climbed from 32 copies of the lowest tops. DFT tried 3 of the lowest paths, and a lower one may exist. Moves between sites and conformers are taken to be faster than the step. One calculator jumped between all these structures, which is the likely cause of any warning on its trajectory's energy.", "known_errors": ["Against 15 barriers of small molecules on Ru, Rh, Ir and NiAl, derived from measurements (three are those of functionals that match molecular beams, one of them RPBE), the mean absolute error was 0.41 eV (46% of the mean size) in rev-vdW-DF2, 0.50 (55%) in r²SCAN+rVV10, 0.35 (39%) in optB88-vdW and 0.16 (18%) in RPBE. On average rev-vdW-DF2 put the 7 from the gas 0.56 eV (77%) too low, the 5 splittings on the surface 0.29 eV (31%) too low and the 3 recombinations 0.28 eV (22%) too high. In rev-vdW-DF2, 29 differences between them of over 0.2 eV (0.87 on average) were 58% off, and 86% had the right sign. So rev-vdW-DF2 missed our pass mark (0.2 eV and 25%, with differences under 50% off and 85% right in sign). RPBE met it. Trends between faces are barely tested. No measured case had a halogen, a precursor or a large ligand, or was on Mo or a silicide.", "In all 26 whole reactions that were checked against tabulated enthalpies (of metal halides, carbonyls and RuO₄), all four methods put the way from the gaseous precursor to the film too far uphill, by a mean 1.6 to 1.9 eV a molecule (47% to 57% of the mean size). Their spread doesn't show this error, and how it's shared among the steps is unknown.", "A random 162 steps were searched again on PET-MAD alone, about three times as hard and from another seed. In rev-vdW-DF2 its top was over 0.1 eV lower (about 14% of a typical barrier) in 24, and that much higher in 11. Only 10 of the lower ones were converged saddles that lead to the products, and those were at most 0.5 eV lower.", "As a test of the program alone, VASP made r²SCAN+rVV10 single points on the same structures for 1099 steps of smaller fragments without spin. Its barriers differed from our DFT code's by a mean 0.004 eV (0.6% of their mean size), and by at most 0.03."], "outcome": "The top is a saddle that was converged on DFT's forces, with a negative curvature along its mode. DFT relaxations from its two sides gave the structures before and after it. Those could stop at 0.05 eV/Å, so either may be a shelf and no true minimum.", "top_above_the_reactants_eV": {"rev-vdW-DF2": 0.62, "r²SCAN+rVV10": 0.7, "optB88-vdW": 0.58, "RPBE": 0.52, "range": "0.18 eV, 30% of their mean size (0.12 eV without RPBE)"}, "reaction_energy_eV": {"rev-vdW-DF2": 0.45, "r²SCAN+rVV10": 0.61, "optB88-vdW": 0.42, "RPBE": 0.45, "range": "0.19 eV, 39% of their mean size (0.19 eV without RPBE)", "signs": "agree"}, "rates": {"about": "By transition-state theory, at kT/h over the highest in free energy of the top and the two sides, with no tunnelling, diffusion or count of equivalent paths. Where two fragments meet, a constant is per site, and is to be multiplied by both coverages. The adsorbate's atoms vibrate harmonically on a rigid slab, with imaginary modes and those under 50 cm⁻¹ raised to that, which understates the entropy of what is loosely bound.", "°C": [200, 300, 400], "forward": {"rev-vdW-DF2_zero_point_change_to_the_top_eV": -0.01, "rev-vdW-DF2_prefactor_over_the_top_at_300_°C_per_s": "2.5e+12", "log10_rate_constant_per_s": {"rev-vdW-DF2": [5.9, 7.0, 7.8], "r²SCAN+rVV10": [5.0, 6.3, 7.2], "optB88-vdW": [6.3, 7.4, 8.1], "RPBE": [7.0, 7.9, 8.6], "range": [2.0, 1.6, 1.4], "range_without_RPBE": [1.3, 1.1, 0.9]}}, "backward": {"rev-vdW-DF2_zero_point_change_to_the_top_eV": -0.01, "rev-vdW-DF2_prefactor_over_the_top_at_300_°C_per_s": "2.5e+12", "log10_rate_constant_per_s": {"rev-vdW-DF2": [10.6, 11.0, 11.2], "r²SCAN+rVV10": [11.5, 11.7, 11.8], "optB88-vdW": [10.7, 11.0, 11.2], "RPBE": [11.8, 11.9, 12.0], "range": [1.2, 0.9, 0.8], "range_without_RPBE": [0.9, 0.7, 0.6]}}}, "in_rev-vdW-DF2": {"apart": {"AlBr2*": "Al to 4 Al and 1 Ta; Br to 1 Al (×2)", "AlBr*": "Al to 4 Al and 1 Ta", "Br*": "Br to 2 Al"}, "along_the_path": {"before": {"eV_against_the_top_on_the_structures_mesh": -0.63, "parting_Al1–Br3_Å": 2.39, "bonded": "Al to 4 Al and 1 Ta; Br to 1 Al (×2)"}, "top": {"eV_against_the_top_on_the_structures_mesh": 0.0, "parting_Al1–Br3_Å": 5.2, "bonded": "Al to 3 Al and 1 Ta; Br to 1 Al"}, "after": {"eV_against_the_top_on_the_structures_mesh": -0.12, "parting_Al1–Br3_Å": 6.02, "bonded": "Al to 3 Al and 1 Ta; Br to 2 Al"}}, "at_the_top": {"bonds_to_the_slab_Å": {"Al1–Ta(s)": [2.59], "Al1–Al(s)": [2.67, 2.74, 3.08], "Br3–Al(s)": [2.36]}, "own_bonds_Å": {"Al1–Br2": 2.27}, "bader_charge_e": -0.72, "bader_charges_e": {"Al1": 0.81, "Br2": -0.76, "Br3": -0.78}, "work_function_eV": {"clean": 4.01, "with_it": 4.74}, "d_band_centre_of_the_bonded_atoms_when_clean_eV": 0.47, "largest_move_of_a_slab_atom_Å": 0.21, "wavenumbers_cm-1": "14i 19 27 36 98 121 156 170 459", "structure_Å": "Al1 0.00 0.00 1.29; Br2 -0.09 -0.70 3.45; Br3 4.39 -2.48 2.56; Ta(s) 0.12 -0.34 -1.27; Al(s) -1.30 2.02 0.12; Al(s) -1.28 -2.47 -0.04; Al(s) 1.47 1.96 0.08; Al(s) 4.18 -2.42 0.21"}}, "notes_on_the_results": {"doubts": ["AlBr* moves an atom of the slab by 0.83 Å, so it doesn't simply lie on the face as that was cut."]}, "run_times": ["a search for a fragment's poses with the learned potential PET-MAD (87 atoms): 631 s on 16 vCPUs (Intel Xeon).", "a search for a step's saddles with the learned potential PET-MAD (87 atoms): 769 s on 16 vCPUs (AMD EPYC).", "rev-vdW-DF2 search for a saddle and its ends in our DFT code, with the learned potential PET-MAD choosing the steps, 2 runs (87 atoms): 325 to 1,817 s each on 16 vCPUs (AMD EPYC, Intel Xeon).", "rev-vdW-DF2 relaxation of a slab in our DFT code (84 atoms): 35 s on 16 vCPUs (AMD EPYC).", "rev-vdW-DF2 single point on a slab in our DFT code, with a search for lower electronic states, 3 runs (84 to 87 atoms): 18 to 455 s each on 16 vCPUs (AMD EPYC, Intel Xeon).", "r²SCAN+rVV10 single point on a slab in our DFT code, with a search for lower electronic states, 2 runs (84 to 87 atoms): 126 to 307 s each on 16 vCPUs (AMD EPYC, Intel Xeon).", "optB88-vdW single point on a slab in our DFT code, with a search for lower electronic states, 2 runs (84 to 87 atoms): 29 to 40 s each on 16 vCPUs (AMD EPYC).", "RPBE single point on a slab in our DFT code, with a search for lower electronic states, 2 runs (84 to 87 atoms): 28 to 53 s each on 16 vCPUs (AMD EPYC, Intel Xeon).", "searches for saddles and their ends with a learned potential, and not DFT (87 atoms): 7 s on one shared H100.", "rev-vdW-DF2 force constants of an adsorbate by finite differences in our DFT code (87 atoms): 405 s on 16 vCPUs (Intel Xeon)."]}